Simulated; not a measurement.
{"film": "amorphous In–Zn oxide (In:Zn = 1:2)", "defect": "one added H", "method": "Plane-wave PAW DFT in VASP 6.6.1, with the potentials In_d, Ga_d_GW, Zn, O and H, at 450 eV, in a periodic amorphous cell of about 72 metal atoms, made self-consistent at the one k-point (¼, ¼, ¼). Each run begins with a rough one in PBEsol, which in a charged cell gives a BRMIX warning, as it starts from neutral atoms. Every run is a single point at a structure that r²SCAN relaxed in our DFT code, in a cell that a learned potential had quenched. A defect's structure is a minimum from a search about one site. It needn't be the lowest there, nor its charge the stable one. The cell has one defect for about 100 O, and a uniform background cancels any charge. Its O are matched to the perfect film's by the least movement, which also names any vacant site, and a distance from the defect is from the nearest of that site and its H. r²SCAN and LAK are meta-GGAs, and HSE06 is a screened hybrid. A shift is a core electron's binding energy, as XPS sees it, less its element's mean in the perfect cell. An initial-state shift has no hole, and is that of the depth of r²SCAN's 1s level, for the metals too. A shift with the hole comes from the cost in total energy of taking an electron from one atom's O 1s, In 3d, Ga 2p or Zn 2p shell and out of the cell, while the valence electrons relax, without spin, and the atoms and the other core electrons are held. That cost less the 1s level's depth is set against its mean over eight O, or two atoms of that metal, drawn at random from the perfect cell, and the difference is added to the initial-state shift. A defect's cell is aligned with the perfect one on the levels of the half of the atoms that lie furthest from the defect. The atoms described are any hydroxyl's O, the nearest metal to any H on metal and, where electrons are trapped, the nearby metal or pair of metals whose spheres gain most s electrons in r²SCAN. Beside an H, those must also match the metals that hold the electrons in our DFT code. If that leaves no O or no metal, the most changed one is added, which is that within 4 Å whose 1s level the defect moves most, up or down. In, Ga and Zn count as bonded to O within 2.65, 2.35 and 2.5 Å, and to H within 2.45, 2.2 and 2.25, and H to O within 1.3.", "film's_making": "The film is modelled by 7 cubic, periodic and stoichiometric cells of 156 atoms, with no surface and no hydrogen of their own. A learned potential cooled each from a melt, at 10 K/ps from 1,900 to 700 K, at no pressure. 1 more of this film's cells was dropped for beginning to crystallise. r²SCAN relaxed the cells to zero pressure, though a cube keeps a shear stress of about 1 GPa, and aged them: it put a vacancy (neutral, and +2) or a proton at each O, or a hydride beside each metal atom, relaxed, undid that and relaxed again, and kept any form that was over 0.04 eV lower with no O–O or metal–metal bond. A wider search can still find lower ones. A sputtered or ALD film isn't made so, and its structure may differ.", "known_errors": "An initial-state shift can have the wrong sign beside a defect: in our first 450 or so defects, r²SCAN's hole added 0.4 to 1.0 eV at a hydroxyl, and took 0.3 to 1.0 eV from a metal with trapped electrons, 0.2 ± 0.1 from a hydride's metal and 0.1 ± 0.2 from an O beside a vacancy. Beside a charged defect that was alone, with no free carriers, the shifts would be roughly 0.2 eV higher for each positive charge and lower for each negative one, which can be 100% of them, and that isn't added. The few drawn atoms leave the zero of the shifts with a hole unsure by about 0.04 eV, or 8% of a shift of 0.5 eV. In five defects' cells, a cutoff of 600 eV or four k-points moved r²SCAN's shifts by at most 0.01 eV, or 2% of their mean size. Between gases, such shifts were within about 5% of those of PySCF with all electrons, though each metal had only two or three gases. No larger cell was tried, and no second code has repeated a film.", "lab_check": "Against hydroxyls' measured O 1s shifts in eight crystalline hydroxides and oxyhydroxides, r²SCAN's were 14% (0.16 eV) off on average, mostly too small, which passes our bar of 25%. LAK's and HSE06's were 12% off. In amorphous InGaZnO₄, ZnGa₂O₄ and ZnAl₂O₄, seven separations of O 1s from a metal's line, less the same in that metal's own oxide, were 92% (0.23 eV) off in r²SCAN, which misses that bar, though the sources themselves scatter by 0.1 to 0.3 eV. The shifts of metal–metal bonds in GaSe and InSe had the right sign and were 33% too small, but are too few for a test. No shift at a vacancy or a hydride was checked.", "series": "XPS shifts: added H atoms in amorphous In–Zn oxide (In:Zn = 1:2)", "cell": {"name": "cell 7, site 108", "atoms_with_no_defect": "In24 Zn48 O84", "side_Å": 12.44, "film's_density_g/cm³": 6.17}, "charge": "−1", "hydrogen_is": "H on metal", "atoms_within_4_Å_of_the_defect_or_described_below,_by_their_numbers_in_this_cell,_xyz_in_Å": "H 156: 0.00 0.00 0.00; Zn 51: 0.01 0.02 -1.59; Zn 68: -1.85 -0.17 0.34; In 8: 1.99 0.39 0.76; O 82: 0.68 -0.30 2.31; O 88: 0.86 2.24 0.81; O 128: -1.78 -2.07 -0.15; O 142: -2.18 1.46 -0.81; O 137: 0.77 -1.94 -1.81; Zn 30: -0.40 1.24 2.70; O 87: 0.89 1.18 -2.85; O 148: -1.39 -0.55 -2.90; O 119: 3.10 0.20 -1.15; O 104: 2.84 -1.62 0.64; In 4: -1.19 3.15 0.16; O 108: -2.73 0.12 2.03; Zn 39: 2.63 -1.73 -1.33; Zn 43: -0.35 -3.41 -0.96; Zn 26: 1.76 3.20 -0.74; Zn 44: 1.83 -3.14 1.12; O 79: -1.53 2.77 2.19", "about_this_form": ["The perfect film here is a lower form of the cell, to which the search for this defect led, though the drawn atoms are the first form's.", "This form came from a search for H on metal, which usually isn't the lowest at this charge: in r²SCAN a hydroxyl beside a metal–metal bond is often lower."], "atoms": [{"line": "O 1s of atom 137", "is": "the most changed O within 4 Å", "neighbours_(and_how_many_O_each_metal_has)": "Zn at 1.94 Å (4 O), Zn at 2.03 Å (5 O), In at 2.11 Å (5 O), Zn at 2.11 Å (3 O)", "from_the_defect_Å": 2.76, "in_the_perfect_film": "Zn at 1.96 Å (4 O), Zn at 2.07 Å (5 O), Zn at 2.08 Å (4 O), In at 2.13 Å (6 O)", "moved_from_there_Å": 0.41, "initial-state_shift_in_r²SCAN_eV": 0.11, "of_which_the_change_from_the_perfect_film_eV": -0.34, "shift_with_the_hole_eV": {"r²SCAN": 0.13, "LAK": 0.11, "HSE06": 0.13}}, {"line": "Zn 2p of atom 51", "is": "the nearest metal to an H on metal", "neighbours": "O at 1.93, 2.00 and 2.11 Å; H at 1.59 Å; nearest metal Zn at 2.68 Å", "from_the_defect_Å": 1.59, "in_the_perfect_film": "O at 1.96, 1.98, 2.01 and 2.08 Å; nearest metal In at 2.98 Å", "moved_from_there_Å": 0.45, "initial-state_shift_in_r²SCAN_eV": 0.89, "of_which_the_change_from_the_perfect_film_eV": 0.65, "shift_with_the_hole_eV": {"r²SCAN": 0.45, "LAK": 0.45, "HSE06": 0.41}}], "other_atoms_within_4_Å": {"columns": "the atom (and its neighbours), its distance from the defect in Å, its initial-state shift in r²SCAN, and the change in that from the perfect film, in eV", "rows": ["Zn 68 (3 O and 1 H, was 4 O) 1.88 0.70 0.50", "In 8 (5 O and 1 H, was 5 O) 2.17 0.00 0.04", "O 82 (In2Zn) 2.43 -0.04 -0.02", "O 88 (In2Zn3, was In2Zn2) 2.53 0.02 -0.03", "O 128 (InZn3) 2.74 0.03 -0.09", "O 142 (In2Zn2) 2.75 0.14 -0.10", "Zn 30 (4 O) 3.00 0.37 0.55", "O 87 (InZn2, was In2Zn2) 3.21 -0.23 -0.14", "O 148 (In3Zn, was In4) 3.26 0.12 0.08", "O 119 (In2Zn2) 3.32 0.10 0.10", "O 104 (In2Zn2) 3.33 0.40 0.07", "In 4 (6 O) 3.38 -0.27 -0.24", "O 108 (Zn4) 3.41 0.12 0.11", "Zn 39 (4 O) 3.42 0.10 0.08", "Zn 43 (5 O) 3.56 0.10 -0.41", "Zn 26 (4 O) 3.72 -0.04 0.04", "Zn 44 (4 O) 3.80 0.57 -0.06", "O 79 (InZn3) 3.85 -0.24 0.03"]}, "initial-state_shifts_in_r²SCAN_of_the_cell's_84_O": {"mean_change_from_the_perfect_film_of_the_11_within_4_Å_eV": -0.03, "greatest_eV": {"here": 0.51, "at_the_same_sites_in_the_perfect_film": 0.56}, "number_over_+0.8_eV": {"here": 0, "at_the_same_sites_in_the_perfect_film": 0}}, "rough_addition_to_the_shifts_beside_the_defect_if_it_were_alone,_with_no_background_or_free_carriers,_as_a_point_charge_in_the_film's_calculated_static_permittivity_eV": -0.19, "mean_seconds_for_one_hole_on_16_vCPUs,_with_the_last_two_starting_from_r²SCAN's_orbitals": {"the start in PBEsol": 190, "r²SCAN": 374, "LAK": 509, "HSE06": 1792}, "run_times": ["r²SCAN ground state, with core levels and field gradients, in VASP, 2 runs (156 to 157 atoms): 519 to 530 s each on 16 vCPUs (AMD EPYC).", "single points with a core hole in r²SCAN, then LAK, then HSE06, in VASP, 2 runs (157 atoms): 2,696 to 3,038 s each on 16 vCPUs (AMD EPYC, Intel Xeon).", "LAK ground state, with core levels and field gradients, in VASP (157 atoms): 458 s on 16 vCPUs (Intel Xeon).", "HSE06 ground state, with core levels and field gradients, in VASP (157 atoms): 3,152 s on 16 vCPUs (AMD EPYC)."]}